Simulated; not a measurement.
{"fragment": "NH2", "formula": "H2N", "covered_by": "CO*, 10 in the cell, or 9.9 a nm²", "face": "Rh(111)", "about": "Part of a network of reactions for the thermal atomic layer deposition of Rh on itself. The slab was cut from the crystal at rev-vdW-DF2's lattice (a = 3.811 Å), and is 6.6 Å thick, with its lowest 50% of atoms held. In rev-vdW-DF2's tests of this slab with Cl, CO and an adatom, a finer k-mesh than the energies' moved an energy of adsorption by up to 0.01 eV (0.6%), a wider cell (where the site was the same) by 0.04 eV (2.1%), and more held layers by 0.06 eV (3.0%), where the percentages are of those energies' mean size. The clean slab has no moment in rev-vdW-DF2, but r²SCAN+rVV10 has a magnetic state that is 3 meV an atom lower, which isn't used.", "method": "Plane-wave PAW DFT in our DFT code. rev-vdW-DF2 made the structures and vibrations, from starts that learned potentials proposed, and r²SCAN+rVV10, optB88-vdW and RPBE are single points on those structures. optB88-vdW is close kin to rev-vdW-DF2, so their agreement shows little. RPBE has no dispersion, so it binds large fragments too weakly, to the slab and to each other. A star marks what is adsorbed. Energies are electronic, with no zero-point energy unless they say so. PET-MAD ran with D3 dispersion. The slab is Rh64, with its lowest 32 atoms held, in a cell of 1.01 nm² by 22.5 Å, with a dipole correction. Its k-mesh is 2×2 shifted for structures and 3×3 shifted for energies, which are extrapolated from a Gaussian smearing of 0.2 eV. Each energy had a search for lower electronic states. rev-vdW-DF2's also tested for a magnet, and the other methods have spin only where it found one. In a bond or a structure the slab's atoms are marked (s) and the layer's (l), and z is from the slab's highest atom under the layer alone. Atoms count as bonded within 1.22 times the sum of their covalent radii plus 0.1 Å, and hollows of different stacking aren't told apart. Wavenumbers are with the slab held still, so by the reduced mass the stretch of a bond to one of its atoms is too low, by up to about half where that atom is much the lighter. The layer is held still too, so the stretch of a heavy atom's bond to one of its light atoms can be several times too low. The layer's copies are spectators, and whatever the equation names is added to them. Every structure has that same count, which stay whole on the slab but are arranged anew, and its energy is taken against the layer alone, as its own search arranged it, which needn't be the lowest way. What is added can squeeze the spectators into the rest of a small cell, which can cost more than on a wide face at this coverage. Only a metal atom that is added, bare or in a complex, may bond to spectators, and not if one of its ligands is their like. Any other bond to one counts as another species, and so as another step. Whether such a layer would form, or last at a process's temperature, isn't tested here.", "the_layer_alone_in_rev-vdW-DF2": {"copies_by_their_bonds": {"C to 3 Rh": 6, "C to 2 Rh": 2, "C to 1 Rh": 2}}, "known_errors": ["Against 9 binding energies of H, O and small molecules on Ru, Rh and Ir, derived from measurements, the mean absolute error was 0.33 eV (29% of the mean size) in rev-vdW-DF2, 0.49 (43%) in r²SCAN+rVV10, 0.33 (29%) in optB88-vdW and 0.29 (25%) in RPBE. In rev-vdW-DF2, all of them were too strong. RPBE's error is mostly that of NH₃ and two alkanes, which it binds too weakly or not at all. In rev-vdW-DF2, 7 differences between them of over 0.2 eV (0.61 on average) were 25% off, and 100% had the right sign. So rev-vdW-DF2 missed our pass mark (0.2 eV and 25%, with differences under 50% off and 85% right in sign). Trends between faces are barely tested. No measured case had a halogen, a precursor or a large ligand, or was on Mo or a compound.", "That check is of clean faces. Among spectators only two values were checked, water's binding among O on Ru and CO's barrier to burning among O on Rh (with 0.44 of a layer, against the measured 0.5), and the mean absolute error was 0.18 eV (20% of the mean size) in rev-vdW-DF2, 0.33 (37%) in r²SCAN+rVV10, 0.18 (21%) in optB88-vdW and 0.27 (30%) in RPBE. These are too few for a pass.", "A lower arrangement may exist. A fragment that is no step's reactant has seldom had such a start.", "Of 161 random states and tops on covered faces, a search twice as long from another seed found one lower by over 0.1 eV for 29 (18%), by 1.12 eV at most, and only a higher one for 25. It found one for 1 of the 2 that had none.", "In 14 random cases with no spin in the narrower cells, VASP's r²SCAN+rVV10 gave the saddles' heights over their two ends within 0.008 eV of this program's on average (1.0% of their mean size), and 0.04 eV at worst."], "search": "The learned potential PET-MAD relaxed 72 starts, and then 32 changes to the lowest. Some were set aside, as it bonded to a spectator (8 starts). Another learned potential relaxed the lowest again. DFT relaxed 5 of the proposed structures.", "reaction": "NH3(g) → NH2* + 0.5 H2(g)", "its_energy_eV": {"covered": {"rev-vdW-DF2": -0.14, "r²SCAN+rVV10": -0.3, "optB88-vdW": -0.18, "RPBE": 0.69, "range": "0.99 eV, 302% of their mean size (0.16 eV without RPBE)", "signs": "differ, but only by RPBE's"}, "clean": {"rev-vdW-DF2": -0.48, "r²SCAN+rVV10": -0.57, "optB88-vdW": -0.48, "RPBE": 0.08}}, "rise_from_the_clean_face_eV": {"rev-vdW-DF2": 0.34, "r²SCAN+rVV10": 0.27, "optB88-vdW": 0.31, "RPBE": 0.61, "range": "0.34 eV, 89% of their mean size (0.07 eV without RPBE)", "signs": "agree"}, "in_rev-vdW-DF2": {"bonded": "N to 2 Rh", "bonded_on_the_clean_face": "N to 2 Rh", "bonds_to_the_slab_Å": {"N1–Rh(s)": [2.05, 2.05]}, "own_bonds_Å": {"N1–H2": 1.03, "N1–H3": 1.03}, "bader_charge_e": -0.12, "bader_charges_e": {"N1": -0.92, "H2": 0.4, "H3": 0.4}, "work_function_eV": {"the_layer_alone": 7.07, "with_it": 6.69}, "wavenumbers_cm-1": "189 385 506 681 707 850 1511 3306 3387", "to_the_nearest_spectators_Å": ["H2–O(l) 2.82", "N1–C(l) 2.90", "N1–C(l) 2.90"], "structure_Å": "N1 0.00 0.00 1.55; H2 0.73 0.43 2.13; H3 -0.70 -0.41 2.18; Rh(s) 0.56 -1.18 -0.03; Rh(s) -0.74 1.08 -0.02; O(l) 3.16 1.83 2.45; C(l) 0.57 -2.83 1.33; C(l) -2.17 1.90 1.34"}, "run_times": ["a search for a fragment's layers with the learned potential PET-MAD (104 atoms): 1,546 s on 16 vCPUs (AMD EPYC).", "anneals by molecular dynamics, and relaxations with a learned potential, and not DFT (84 atoms): 80 s on one shared H100.", "relaxations with a learned potential, and not DFT, 2 runs (84 to 87 atoms): 2 s each on one shared H100.", "rev-vdW-DF2 relaxation of a slab in our DFT code, 9 runs (84 to 87 atoms): 51 to 111 s each on 16 vCPUs (AMD EPYC).", "rev-vdW-DF2 single point on a slab in our DFT code, with a search for lower electronic states, 4 runs (84 to 87 atoms): 41 to 549 s each on 16 vCPUs (AMD EPYC, Intel Xeon).", "a search for a fragment's poses with the learned potential PET-MAD (67 atoms): 59 s on 16 vCPUs (AMD EPYC).", "a search for a fragment's poses among spectators with the learned potential PET-MAD (87 atoms): 279 s on 16 vCPUs (AMD EPYC).", "r²SCAN+rVV10 single point on a slab in our DFT code, with a search for lower electronic states, 2 runs (84 to 87 atoms): 127 to 259 s each on 16 vCPUs (AMD EPYC, Intel Xeon).", "optB88-vdW single point on a slab in our DFT code, with a search for lower electronic states, 2 runs (84 to 87 atoms): 64 to 145 s each on 16 vCPUs (AMD EPYC, Intel Xeon).", "RPBE single point on a slab in our DFT code, with a search for lower electronic states, 2 runs (84 to 87 atoms): 75 to 76 s each on 16 vCPUs (AMD EPYC, Intel Xeon).", "rev-vdW-DF2 force constants of an adsorbate by finite differences in our DFT code (87 atoms): 886 s on 16 vCPUs (Intel Xeon)."]}